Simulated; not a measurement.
{"conductor": "Ta (bcc)", "boundary": "Σ33 (225)[1-10] symmetric tilt boundary", "disorientation_deg": 59.0, "series": ["The resistance of grain boundaries in Ta (bcc): symmetric tilt about [1-10]", "The resistance of the Σ33 (225)[1-10] symmetric tilt boundary in cubic conductors"], "method": "Landauer transmission at zero bias between two semi-infinite perfect crystals, from plane-wave PAW DFT in our DFT code, in r²SCAN, PBEsol, LAK (the meta-GGA of Lebeda, Aschebrock and Kümmel) and PBEsol+SOC (with spin–orbit coupling), all on one structure. The junction's potential comes from a slab of 193 atoms, with about 15 Å or more of each crystal, k-points that span 38 Å or more, a Gaussian smearing of 0.1 eV and no search for lower electronic states. Each crystal's potential comes from a bulk run of its own. The plane waves fade out smoothly around 330 eV in r²SCAN, 300 eV in PBEsol, 570 eV in LAK and 300 eV in PBEsol+SOC. The conductance per area, G, is averaged over the electrons' energies at 300 K, with the atoms at rest, and is summed over 203 inequivalent k-points in r²SCAN, which the program refined. With G₁ and G₂ the perfect crystals' ballistic conductances, the specific resistance is 1/G − (1/G₁ + 1/G₂)/2, a formula that takes the arriving electrons' directions to be randomised. 1 fΩ m² is 10⁻¹⁵ Ω m². In r²SCAN, PBEsol, LAK and PBEsol+SOC we left out the program's second self-consistent run, at 300 K and on refined k-points.", "structure_found_by": "The clean boundary is flat, ordered and at 0 K. 6,894 trials on interatomic potentials, ranked by the learned potential PET-MAD, proposed its forms. r²SCAN relaxed the best in a periodic bicrystal, whose boundaries are about 13 Å apart, and this is the lowest that ended soundly, or the simplest that ties with it. It was then set between two perfect crystals at r²SCAN's lattice, which were held at the offset of that bicrystal's grains, and r²SCAN relaxed the 26 Å between them again, in a slab with about 7 Å or more of each.", "tests": "On 15 ordered grain boundaries in 11 conductors, 25 Å of each crystal in the slab changed the resistance by at most 0.5%. Relaxing a region about 10 Å thicker around each of those boundaries changed its resistance by at most 2%. As a second code, SIESTA with TBtrans repeated 200 of our smaller ordered boundaries in PBEsol, on the same structures and by the same formula. Of those, 95 had a guest, and 183 were drawn at random. It gave no result on 2 more. Our DFT code's whole resistance differed from SIESTA's by a median 1.3%, and by at most 20%.", "lab_check": "This method missed its lab check. As a share of what measured polycrystals show for each boundary crossed, which is itself uncertain by up to twofold, the median resistance of clean coincidence boundaries was about 90% in Al, 20% in Cu and 20% in Ni. Against less certain measurements it was about 50% in Au and 80% in Mo. Aluminium's coherent twin resisted 9 times as much as in its one measurement, in each of two programs. Earlier studies by this method missed too, as real boundaries in bulk metals resisted more than the calculated ones.", "doubts": ["Some of these results are doubtful; see the notes after them."], "results": {"r²SCAN": {"specific_resistance_fOhm_m2": 0.692, "conductance_per_fOhm_m2": 0.7886, "perfect_crystal's_ballistic_conductance_per_fOhm_m2": 1.74, "percent_of_channels_reflected": 54.5, "program's_estimate_of_the_k_sum's_error_in_the_conductance_percent": 0.9}, "PBEsol": {"specific_resistance_fOhm_m2": 0.649, "conductance_per_fOhm_m2": 0.8263, "perfect_crystal's_ballistic_conductance_per_fOhm_m2": 1.78, "percent_of_channels_reflected": 53.6, "program's_estimate_of_the_k_sum's_error_in_the_conductance_percent": 0.8}, "LAK": {"specific_resistance_fOhm_m2": 0.755, "conductance_per_fOhm_m2": 0.7354, "perfect_crystal's_ballistic_conductance_per_fOhm_m2": 1.65, "percent_of_channels_reflected": 55.5, "program's_estimate_of_the_k_sum's_error_in_the_conductance_percent": 0.9}, "PBEsol+SOC": {"specific_resistance_fOhm_m2": 0.66, "conductance_per_fOhm_m2": 0.8171, "perfect_crystal's_ballistic_conductance_per_fOhm_m2": 1.77, "percent_of_channels_reflected": 53.9, "program's_estimate_of_the_k_sum's_error_in_the_conductance_percent": 0.9}}, "range_across_methods_as_percent_of_their_mean": 15.4, "resistivity_that_one_such_boundary_across_a_line_every_10_nm_would_add_uOhm_cm": {"r²SCAN": 6.92, "PBEsol": 6.49, "LAK": 7.55, "PBEsol+SOC": 6.6}, "copper_calculated_likewise": {"boundary": "Σ5 (210)[001] symmetric tilt boundary", "specific_resistance_fOhm_m2": {"r²SCAN": 0.142, "PBEsol": 0.14, "LAK": 0.146}, "this_boundary's_over_that": {"r²SCAN": 4.9, "PBEsol": 4.6, "LAK": 5.2}}, "the_boundary": {"about": "In r²SCAN, for the clean boundary in the periodic bicrystal. A bond joins atoms within 3.99 Å. An atom is disturbed if its neighbours lie, as a root mean square, over a tenth of the shortest bond from their places in either grain. The grains are distorted even in their middles, so the bicrystal's two boundaries interact. ", "lattice_constants_A": [3.305, 3.305, 3.305], "energy_J_m2": 1.021, "excess_volume_A3_per_A2": 0.21, "repeat's_area_A2": 62.7, "the_boundary's_plane_is": "no mirror or glide plane", "disturbed_atoms_per_nm2": 30.3, "net_bonds_missing_per_nm2": 1.6, "shortest_distances_A": {"bicrystal": {"Ta–Ta": 2.53}, "bulk": {"Ta–Ta": 2.86}}}, "its_electrons": {"method": "r²SCAN", "percent_reflected_at_0.15_eV_below_the_Fermi_level_at_it_and_0.15_eV_above": [54, 54, 56], "least_and_most_Bader_charge_e": {"between_the_crystals": {"Ta": [-0.38, 0.38]}, "in_the_lower_crystal": {"Ta": 0.0}}}, "structure": {"repeat_in_the_plane_A": [[4.6737, 0.0, 0.0], [-2.3369, 13.4242, 0.0]], "lower_crystal": {"fills_the_heights_below_A": 0.535, "vectors_A": [[-4.6737, 0.0, 0.0], [-2.3369, -13.4242, 0.0], [0.0, -2.8476, 0.2876]], "atoms_A": [["Ta", -1.168, 6.799, 6.719]]}, "atoms_between_A": [["Ta", -1.168, 12.888, 0.681], ["Ta", -1.168, 10.044, 0.979], ["Ta", -1.168, 7.207, 1.255], ["Ta", 3.505, 4.356, 1.538], ["Ta", 3.505, 1.503, 1.819], ["Ta", 1.168, 12.083, 2.134], ["Ta", 1.168, 9.243, 2.438], ["Ta", 1.168, 6.396, 2.695], ["Ta", 1.168, 3.539, 2.957], ["Ta", 1.168, 0.674, 3.259], ["Ta", -1.168, 11.256, 3.585], ["Ta", -1.168, 8.427, 3.879], ["Ta", 3.505, 5.583, 4.128], ["Ta", 3.505, 2.722, 4.378], ["Ta", 1.168, 13.285, 4.712], ["Ta", 1.168, 10.462, 5.059], ["Ta", 1.168, 7.623, 5.304], ["Ta", 1.168, 4.769, 5.533], ["Ta", 1.168, 1.893, 5.805], ["Ta", -1.168, 12.463, 6.18], ["Ta", -1.168, 9.653, 6.512], ["Ta", -1.168, 6.817, 6.721], ["Ta", 3.505, 3.948, 6.939], ["Ta", 3.505, 1.067, 7.242], ["Ta", 1.168, 11.662, 7.701], ["Ta", 1.168, 8.853, 7.943], ["Ta", 1.168, 5.995, 8.127], ["Ta", 1.168, 3.099, 8.346], ["Ta", 1.168, 0.19, 8.716], ["Ta", -1.168, 10.837, 9.196], ["Ta", -1.168, 8.026, 9.361], ["Ta", 3.505, 5.148, 9.513], ["Ta", 3.505, 2.264, 9.711], ["Ta", 1.168, 12.855, 10.393], ["Ta", 1.168, 10.033, 10.618], ["Ta", 1.168, 7.186, 10.732], ["Ta", 1.168, 4.307, 10.853], ["Ta", 1.168, 1.36, 11.038], ["Ta", -1.168, 12.103, 11.921], ["Ta", -1.168, 9.304, 12.048], ["Ta", 3.505, 6.443, 12.129], ["Ta", 3.505, 3.522, 12.237], ["Ta", 3.505, 0.405, 13.15], ["Ta", 1.168, 2.234, 13.409], ["Ta", 1.168, 10.949, 13.414], ["Ta", 1.168, 8.046, 13.445], ["Ta", 1.168, 5.152, 13.475], ["Ta", 3.505, 6.002, 14.841], ["Ta", -1.168, 11.801, 14.865], ["Ta", -1.168, 8.935, 14.865], ["Ta", 3.505, 2.983, 14.864], ["Ta", 1.168, 1.097, 15.756], ["Ta", 1.168, 4.021, 16.081], ["Ta", 1.168, 6.931, 16.129], ["Ta", 1.168, 9.836, 16.187], ["Ta", 1.168, 12.686, 16.299], ["Ta", 3.505, 2.015, 17.305], ["Ta", 3.505, 4.941, 17.404], ["Ta", -1.168, 7.834, 17.503], ["Ta", -1.168, 10.672, 17.608], ["Ta", 1.168, -0.003, 18.144], ["Ta", 1.168, 2.907, 18.614], ["Ta", 1.168, 5.807, 18.777], ["Ta", 1.168, 8.67, 18.909], ["Ta", 1.168, 11.482, 19.088], ["Ta", 3.505, 0.847, 19.698], ["Ta", 3.505, 3.767, 19.988], ["Ta", 3.505, 6.653, 20.16], ["Ta", -1.168, 9.479, 20.33], ["Ta", -1.168, 12.272, 20.668], ["Ta", 1.168, 1.702, 21.103], ["Ta", 1.168, 4.6, 21.368], ["Ta", 1.168, 7.458, 21.565], ["Ta", 1.168, 10.283, 21.786], ["Ta", 1.168, 13.082, 22.188], ["Ta", 3.505, 2.529, 22.531], ["Ta", 3.505, 5.409, 22.767], ["Ta", -1.168, 8.256, 22.991], ["Ta", -1.168, 11.074, 23.276], ["Ta", 1.168, 0.486, 23.63], ["Ta", 1.168, 3.363, 23.936], ["Ta", 1.168, 6.227, 24.187], ["Ta", 1.168, 9.073, 24.433], ["Ta", 1.168, 11.901, 24.746], ["Ta", 3.505, 1.323, 25.07], ["Ta", 3.505, 4.18, 25.347], ["Ta", -1.168, 7.032, 25.623], ["Ta", -1.168, 9.867, 25.898], ["Ta", -1.168, 12.708, 26.203]], "upper_crystal": {"fills_the_heights_above_A": 26.349, "vectors_A": [[4.6737, 0.0, 0.0], [2.3369, 13.4242, 0.0], [0.0, 2.8476, 0.2876]], "atoms_A": [["Ta", 3.505, 6.626, 20.164]]}}, "notes_on_the_results": {"doubts": ["The bicrystal in which it was searched was distorted even in its grains' middles, so thicker grains may have another form."]}, "run_times": ["r²SCAN relaxation between two leads, in our DFT code (137 atoms): 26 s on one H100.", "r²SCAN transmission in our DFT code (193 atoms): 359 s on one H100.", "PBEsol transmission in our DFT code (193 atoms): 324 s on one H100.", "LAK transmission in our DFT code (193 atoms): 353 s on one H100.", "PBEsol+SOC transmission in our DFT code (193 atoms): 1,857 s on one H100."]}